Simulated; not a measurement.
{"formula": "TiCr2", "space_group": "Fd-3m", "property": "surface energy and work function", "of": {"face": "(1 1 1)", "termination": "half a plane of Cr, with Ti at 0.49 Å beneath it as cut"}, "method": {"name": "r²SCAN on a slab", "program": "dft", "known_error": "In our r²SCAN tests, work functions were 0.2 eV too low on average and up to 0.7 (37 faces of 16 crystals), and five elements' mean surface energies within 21% of measurement; compounds' are untested."}, "notes": ["The slab has no spin, so any moment that Cr would take up at the face is left out.", "The surface stress is rough: in our test on one face of a metal, it went from 0.8 to 1.9 N/m with the mesh and the thickness.", "The cut leaves half of one plane on each side, and a face that ends in a whole plane can have very different values.", "The cut breaks 44.6 Ti–Cr (2.83 Å), 14.9 Cr–Cr (2.41 Å) and 14.9 Ti–Ti (2.95 Å) bonds per nm², for the two new faces together.", "The slab is bare and stoichiometric. A learned potential (PET-OMat) chose its cut and starting positions, from which r²SCAN relaxed it. A reconstruction may have been missed, and no other thickness was tried.", "The remaining notes are on the crystal's structure and ground state.", "r²SCAN puts the magnetic metals Cr, Fe and Co too low in energy beside many of their compounds, so one that has been made can seem unstable, most of all where that element is among its competing phases."], "structure": {"origin_choice": 2, "cell": {"a": 6.823}, "sites": [["Ti", "8a", 0.125, 0.125, 0.125], ["Cr", "16d", 0.5, 0.5, 0.5]], "relaxed_in": "r²SCAN", "starting_structure": "a calculated one from the Materials Project", "slab": {"atoms": 48, "thickness_A": 15.8, "surface_cell": {"a": 4.82, "b": 8.36, "gamma": 90.0}}}, "values": {"surface_energy_J_per_m2": 3.41, "work_function_eV": 3.05, "tensile_surface_stress_averaged_over_directions_N_per_m": 1.8, "outer_atoms_move_out_from_slab_middle_A": {"Cr": -0.29}}, "ground_state": {"method": "r²SCAN", "program": "dft", "energy_above_hull_meV_per_atom": 82, "magnetic_order": "none"}, "notes_on_the_results": {"notes": ["Another cut of this face gives 3.41 J/m², as the mean of its two sides."]}, "run_times": {"this_property": ["The learned potential PET-OMat, first guess at the structure, which DFT may not use (6 atoms): 10 s on 4 vCPUs (Intel Xeon).", "The learned potential PET-OMat, screening and relaxations of candidate slabs, 3 runs (at most 112 atoms): from 44 s (1 face) to 4.2 min (7 faces) on 16 vCPUs (AMD EPYC), summing to 5.8 min.", "r²SCAN relaxation in a fixed cell, 6 runs (cell with vacuum): from 88 s (24 atoms, 64 k-points, 7 steps) to 39 min (60 atoms, 20 k-points, 12 steps) on 16 vCPUs (AMD EPYC), summing to 74 min.", "r²SCAN single point, 9 runs: from 45 s (24 atoms, 144 k-points, cell with vacuum) to 5.2 min (60 atoms, 72 k-points, cell with vacuum) on 16 vCPUs, summing to 22 min.", "r²SCAN single point, 3 runs (6 atoms): from 30 s (2,448 k-points) to 92 s (2,688 k-points) on 4 vCPUs (AMD EPYC), summing to 2.5 min.", "Together these used 27 vCPU-hours.", "These runs were for 6 cuts of its faces together."]}}